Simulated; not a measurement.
{"film": "amorphous In–Ga–Zn oxide (In:Ga:Zn = 2:1:1)", "defect": "an oxygen vacancy", "method": "Plane-wave PAW DFT in VASP 6.6.1, with the potentials In_d, Ga_d_GW, Zn, O and H, at 450 eV, in a periodic amorphous cell of about 72 metal atoms, made self-consistent at the one k-point (¼, ¼, ¼). Each run begins with a rough one in PBEsol, which in a charged cell gives a BRMIX warning, as it starts from neutral atoms. Every run is a single point at a structure that r²SCAN relaxed in our DFT code, in a cell that a learned potential had quenched. A defect's structure is a minimum from a search about one site. It needn't be the lowest there, nor its charge the stable one. The cell has one defect for about 100 O, and a uniform background cancels any charge. Its O are matched to the perfect film's by the least movement, which also names any vacant site, and a distance from the defect is from the nearest of that site and its H. r²SCAN and LAK are meta-GGAs, and HSE06 is a screened hybrid. A shift is a core electron's binding energy, as XPS sees it, less its element's mean in the perfect cell. An initial-state shift has no hole, and is that of the depth of r²SCAN's 1s level, for the metals too. A shift with the hole comes from the cost in total energy of taking an electron from one atom's O 1s, In 3d, Ga 2p or Zn 2p shell and out of the cell, while the valence electrons relax, without spin, and the atoms and the other core electrons are held. That cost less the 1s level's depth is set against its mean over eight O, or two atoms of that metal, drawn at random from the perfect cell, and the difference is added to the initial-state shift. A defect's cell is aligned with the perfect one on the levels of the half of the atoms that lie furthest from the defect. The atoms described are any hydroxyl's O, the nearest metal to any H on metal and, where electrons are trapped, the nearby metal or pair of metals whose spheres gain most s electrons in r²SCAN. Beside an H, those must also match the metals that hold the electrons in our DFT code. If that leaves no O or no metal, the most changed one is added, which is that within 4 Å whose 1s level the defect moves most, up or down. In, Ga and Zn count as bonded to O within 2.65, 2.35 and 2.5 Å, and to H within 2.45, 2.2 and 2.25, and H to O within 1.3.", "film's_making": "The film is modelled by 8 cubic, periodic and stoichiometric cells of 171 atoms, with no surface and no hydrogen of their own. A learned potential cooled each from a melt, at 10 K/ps from 1,900 to 700 K, at no pressure. r²SCAN relaxed the cells to zero pressure, though a cube keeps a shear stress of about 1 GPa, and aged them: it put a vacancy (neutral, and +2) or a proton at each O, or a hydride beside each metal atom, relaxed, undid that and relaxed again, and kept any form that was over 0.04 eV lower with no O–O or metal–metal bond. A wider search can still find lower ones. A sputtered or ALD film isn't made so, and its structure may differ.", "known_errors": "An initial-state shift can have the wrong sign beside a defect: in our first 450 or so defects, r²SCAN's hole added 0.4 to 1.0 eV at a hydroxyl, and took 0.3 to 1.0 eV from a metal with trapped electrons, 0.2 ± 0.1 from a hydride's metal and 0.1 ± 0.2 from an O beside a vacancy. Beside a charged defect that was alone, with no free carriers, the shifts would be roughly 0.2 eV higher for each positive charge and lower for each negative one, which can be 100% of them, and that isn't added. The few drawn atoms leave the zero of the shifts with a hole unsure by about 0.04 eV, or 8% of a shift of 0.5 eV. In five defects' cells, a cutoff of 600 eV or four k-points moved r²SCAN's shifts by at most 0.01 eV, or 2% of their mean size. Between gases, such shifts were within about 5% of those of PySCF with all electrons, though each metal had only two or three gases. No larger cell was tried, and no second code has repeated a film.", "lab_check": "Against hydroxyls' measured O 1s shifts in eight crystalline hydroxides and oxyhydroxides, r²SCAN's were 14% (0.16 eV) off on average, mostly too small, which passes our bar of 25%. LAK's and HSE06's were 12% off. In amorphous InGaZnO₄, ZnGa₂O₄ and ZnAl₂O₄, seven separations of O 1s from a metal's line, less the same in that metal's own oxide, were 92% (0.23 eV) off in r²SCAN, which misses that bar, though the sources themselves scatter by 0.1 to 0.3 eV. The shifts of metal–metal bonds in GaSe and InSe had the right sign and were 33% too small, but are too few for a test. No shift at a vacancy or a hydride was checked.", "series": "XPS shifts: oxygen vacancies in amorphous In–Ga–Zn oxide (In:Ga:Zn = 2:1:1)", "cell": {"name": "cell 7, site 149", "atoms_with_no_defect": "In36 Ga18 Zn18 O99", "side_Å": 13.11, "film's_density_g/cm³": 6.1}, "charge": "+2", "metals_about_the_vacant_site_in_the_perfect_film": "In3Zn", "atoms_within_4_Å_of_the_defect_or_described_below,_by_their_numbers_in_this_cell,_xyz_in_Å": "the vacant site: 0.00 0.00 0.00; In 21: 2.20 -0.26 -0.10; O 120: -1.80 1.49 0.52; O 161: 1.17 -2.06 -0.55; In 33: 0.06 2.38 0.96; O 76: 1.93 1.76 0.28; Zn 67: -1.72 0.14 2.02; O 160: 0.03 0.63 2.59; In 28: -0.42 -1.86 -1.90; O 108: 0.63 -0.28 -2.79; O 92: -2.34 -1.06 -1.45; O 78: 0.06 2.74 -1.63; In 32: -3.07 0.85 -0.98; O 148: 2.67 -1.04 1.75; Zn 71: 1.17 -0.91 3.09; O 80: -2.71 -1.39 1.64; O 84: 0.39 -2.61 2.54; O 134: 3.49 -0.65 -1.63; Zn 57: -1.44 -2.88 2.22; In 1: 1.83 -3.30 1.24", "about_this_form": ["The film doesn't go back once this defect is undone, so its changes include a lasting rearrangement."], "atoms": [{"line": "O 1s of atom 160", "is": "the most changed O within 4 Å", "neighbours_(and_how_many_O_each_metal_has)": "Zn at 1.91 Å (4 O), Zn at 1.98 Å (4 O), In at 2.20 Å (5 O), In at 2.39 Å (6 O)", "from_the_defect_Å": 2.67, "in_the_perfect_film": "Zn at 1.89 Å (4 O), Zn at 1.89 Å (4 O), In at 2.06 Å (5 O)", "moved_from_there_Å": 0.47, "initial-state_shift_in_r²SCAN_eV": 0.48, "of_which_the_change_from_the_perfect_film_eV": 0.97, "shift_with_the_hole_eV": {"r²SCAN": 0.32, "LAK": 0.31, "HSE06": 0.31}}, {"line": "In 3d of atom 21", "is": "the most changed metal within 4 Å", "neighbours": "O at 2.04, 2.07, 2.07 and 2.12 Å; nearest metal Zn at 3.23 Å", "from_the_defect_Å": 2.21, "in_the_perfect_film": "O at 2.09, 2.09, 2.09, 2.15 and 2.21 Å; nearest metal In at 3.14 Å", "moved_from_there_Å": 0.17, "initial-state_shift_in_r²SCAN_eV": 0.61, "of_which_the_change_from_the_perfect_film_eV": 0.72, "shift_with_the_hole_eV": {"r²SCAN": 0.53, "LAK": 0.54, "HSE06": 0.57}}], "other_atoms_within_4_Å": {"columns": "the atom (and its neighbours), its distance from the defect in Å, its initial-state shift in r²SCAN, and the change in that from the perfect film, in eV", "rows": ["O 120 (In3Zn) 2.39 0.57 0.30", "O 161 (In3Zn) 2.43 0.44 0.86", "In 33 (6 O) 2.56 0.76 0.26", "O 76 (In4) 2.62 0.89 0.56", "Zn 67 (4 O) 2.66 0.39 0.59", "In 28 (5 O) 2.69 0.14 0.26", "O 108 (In2Ga) 2.87 -0.01 0.18", "O 92 (In4) 2.95 0.77 0.02", "O 78 (In3Zn) 3.18 -0.34 -0.22", "In 32 (4 O) 3.33 0.57 0.11", "O 148 (In3Zn) 3.36 0.17 0.06", "Zn 71 (4 O) 3.43 -0.11 0.27", "O 80 (InGaZn2) 3.46 -0.17 -0.07", "O 84 (InZn2) 3.66 -0.47 -0.01", "O 134 (In2GaZn, was In2Ga) 3.91 0.23 0.21", "Zn 57 (4 O) 3.91 -0.43 -0.01", "In 1 (6 O) 3.97 -0.14 0.29"]}, "initial-state_shifts_in_r²SCAN_of_the_cell's_98_O": {"mean_change_from_the_perfect_film_of_the_11_within_4_Å_eV": 0.26, "greatest_eV": {"here": 0.95, "at_the_same_sites_in_the_perfect_film": 0.89}, "number_over_+0.8_eV": {"here": 4, "at_the_same_sites_in_the_perfect_film": 2}}, "rough_addition_to_the_shifts_beside_the_defect_if_it_were_alone,_with_no_background_or_free_carriers,_as_a_point_charge_in_the_film's_calculated_static_permittivity_eV": 0.37, "mean_seconds_for_one_hole_on_16_vCPUs,_with_the_last_two_starting_from_r²SCAN's_orbitals": {"the start in PBEsol": 290, "r²SCAN": 516, "LAK": 702, "HSE06": 2916}, "run_times": ["r²SCAN ground state, with core levels and field gradients, in VASP, 2 runs (170 to 171 atoms): 624 to 644 s each on 16 vCPUs (Intel Xeon).", "single points with a core hole in r²SCAN, then LAK, then HSE06, in VASP, 2 runs (170 atoms): 3,945 to 4,910 s each on 16 vCPUs (Intel Xeon).", "LAK ground state, with core levels and field gradients, in VASP (170 atoms): 812 s on 16 vCPUs (AMD EPYC).", "HSE06 ground state, with core levels and field gradients, in VASP (170 atoms): 3,067 s on 16 vCPUs (Intel Xeon)."]}